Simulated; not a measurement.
{"title": "SiCl₂(g) → SiCl₂*, at two neighbouring top atoms (bare Si and bare Si) on otherwise H-covered 4H-SiC(0001)", "sort": "addition to dangling bonds", "process": "epitaxy on 4H-SiC from the vapour, or its doping, pretreatment or contamination", "equation": "SiCl₂(g) → SiCl₂*", "surface": "H-covered 4H-SiC(0001): the face that ends in Si. Each dangling bond bears H, except at the reacting site. The site is two neighbouring top atoms (Si and Si), which are bare. What it costs to uncover a site isn't counted. In the equation, * marks a group on the surface.", "molecules": ["dichlorosilylene"], "series": [{"series": "addition to dangling bonds, as the reaction changes (crystal: 4H-SiC; face: (0001); cover of the other sites: H; at two neighbouring top atoms (bare Si and bare Si))", "what_changes": "the reaction", "here": "SiCl₂(g) → SiCl₂*"}, {"series": "addition to dangling bonds, as the face changes (reaction: SiCl₂(g) → SiCl₂*; crystal: 4H-SiC; cover of the other sites: H)", "what_changes": "the face", "here": "(0001), at two neighbouring top atoms (bare Si and bare Si)"}], "method": {"slab": "The slab has 8 atomic layers, and was built at the bulk's r²SCAN+rVV10 lattice constants. Its lowest two layers are held, as is the underside's ending of H. The top's reconstruction and cover were chosen, and weren't tested against others. For this record DFT relaxed all but the 36 held atoms of the slab's 118 (Si₄₈C₄₈H₂₂), in a periodic cell of 10.65 by 10.65 Å at 120° (0.98 nm²) that is 27.5 Å high.", "dft": "Plane-wave PAW DFT in our DFT code, with a cutoff of 510 eV (around which the plane waves fade out), a 2×2 mesh of k-points shifted from Γ by 0.5 and 0.5 of a step, Gaussian smearing of 0.02 eV and a dipole correction. Each gas is one molecule in a box, at the same cutoff. Structures were converged on r²SCAN+rVV10's own forces, to 0.03 eV/Å unless a doubt says otherwise, by our optimiser, in which a learned potential only chooses the next point. Each energy is then a single point with a search for lower electronic states, magnetic ones included. The values in HSE06-D3(BJ), rev-vdW-DF2, RPBE and ωB97M-V are such single points on r²SCAN+rVV10's structures, and not those methods' own minima or saddles. RPBE has no dispersion term, so can put a state that dispersion binds, as it does a large adsorbed molecule, far too high.", "search": "Paths were searched with the potential PET-MAD (PET-MAD-S 1.6, learned from r²SCAN without spin), with D3(BJ) added. From 1 choice of reacting atoms it relaxed 111 poses with the bonds half made, tried to climb from 7 of them to saddles, and drove the bonds from 10 other starts, and found 12 paths, repeats included. One of the lowest paths was then tried in DFT. A lower path, or another reaction altogether, may exist. Any barrier between the gas and the path's start wasn't searched for in DFT.", "zero_point_terms": "They are harmonic, from the vibrations of 15 atoms at and around the reacting bonds, with all the others held. Each is for r²SCAN+rVV10's own states, and needn't suit a method whose value is between others."}, "known_errors": ["This sort of step missed our check against measurements. Against the measured activation energy of acetylene's sticking on Si(001), with zero-point terms added and the lowest of our mechanisms, r²SCAN+rVV10 was 0.50 eV too low (311% of its size). On the same structures the error was 0.48 eV (302%) in HSE06-D3(BJ), 0.41 eV (255%) in rev-vdW-DF2, 0.01 eV (6%) in RPBE. An apparent activation energy of sticking is only a rough measure of the saddle's energy from the gas.", "In 94 random steps of this kind, a second search with two to four times the tries found a path more than 0.1 eV lower, or one with no barrier, in 6, where barriers averaged 1.0 eV. Six slower ones hadn't ended, and neither search can find a mechanism that wasn't among its routes.", "On our structures, mostly of non-metals, VASP's single points repeated 133 of r²SCAN+rVV10's barriers to 0.008 eV on average (1% of their mean size), and 159 reaction energies to 0.012 eV (1%). A finer k-mesh moved such values by under 0.01 eV on average (under 1%), and by 0.17 eV at most.", "Energies are electronic ones, extrapolated to no smearing, with no zero-point, thermal or entropy terms and no spin–orbit coupling. They hold for this slab and coverage, and the slab's size wasn't varied for this case."], "doubts": ["Some of these results are doubtful; see the notes after them."], "reacting_bonds": {"site_and_mechanism": "the Si atom bridges the two sites", "bonds_to_form": ["Si119–Si5", "Si119–Si1"]}, "outcome": "No barrier was found along this path. DFT followed it downhill to the reacted state. It starts 0.49 eV below the reactants apart, with the gas's nearest atom 3.0 Å from one of the surface's.", "values": [{"quantity": "barrier from the path's start to its end", "definition": "No saddle was found, in r²SCAN+rVV10. The other methods didn't test that.", "eV": {"r²SCAN+rVV10": 0.0}}, {"quantity": "reaction energy", "definition": "The energy of the path's end less that of the reactants apart. It's negative where the step releases energy. The product is the minimum in which this path ends, and may not be the lowest.", "eV": {"r²SCAN+rVV10": -2.91, "HSE06-D3(BJ)": -3.31, "rev-vdW-DF2": -2.8, "RPBE": -2.1, "ωB97M-V": -3.03}, "agreement": "The slab's 4 methods with dispersion agree on the sign, and span 0.51 eV, or 18% of r²SCAN+rVV10's value. RPBE, without dispersion, has the same sign as r²SCAN+rVV10.", "zero_point_term_to_add_eV": {"r²SCAN+rVV10": 0.06}}], "states": {"about": "All of these are r²SCAN+rVV10's, unless a key names another method. An atom's number is its place in the cell, and a bonded neighbour is any atom within about 1.3 times the sum of the covalent radii, which at a saddle can be a mere contact. Energies count from the surface before the step, with any arriving gas far away. Bader's charges are left out where their basins were doubtful, and on a slab with covalent bonds between like atoms, where their signs can mislead. Löwdin's are on another scale, and are too positive by the electrons that their orbitals miss, as their mean shows. Atoms' moments are Hirshfeld's. A slab's gap and edges are those of the whole thin slab at its k-points, surface states and underside included, so they aren't the material's own. Those points omit Γ, so they can overstate even the slab's gap, and serve only to compare states. Where a molecule has no bound empty level, its LUMO is a state of its box. The dipole is the whole cell's, and is positive where its positive end is on top.", "in_order": [{"state": "the surface before the step", "is": "a minimum", "bonded_neighbours_Å": {"Si1": "C23 1.88, C15 1.88, C13 1.88", "Si5": "C19 1.88, C15 1.88, C18 1.88"}, "loewdin_charges_e": {"Si1": 0.81, "Si5": 0.81, "mean of all atoms": 0.04}, "moments_muB": {"cell": -2.0, "Si1": -0.61, "Si5": -0.61, "C15": -0.11}, "gap_eV": {"r²SCAN+rVV10": 1.67, "HSE06-D3(BJ)": 2.09}, "band_edges_from_the_vacuum_eV": {"r²SCAN+rVV10": {"highest_filled": -5.28, "lowest_empty": -3.61}, "HSE06-D3(BJ)": {"highest_filled": -5.52, "lowest_empty": -3.43}}, "dipole_e_Å": -1.01}, {"state": "the arriving gas", "is": "a molecule of SiCl₂", "bonded_neighbours_Å": {"Si119": "Cl120 2.08, Cl121 2.08"}, "loewdin_charges_e": {"Si119": 0.6, "mean of all atoms": 0.06}, "homo_lumo_gap_eV": {"r²SCAN+rVV10": 3.3, "HSE06-D3(BJ)": 4.12}}, {"state": "the path's start", "is": "no minimum, but the point from which DFT's free relaxation began, as the potential's search placed it", "energy_eV": -0.49, "lengths_Å": {"Si119–Si5": 3.8, "Si119–Si1": 3.8}}, {"state": "the path's end", "is": "a minimum", "energy_eV": -2.91, "lengths_Å": {"Si119–Si5": 2.52, "Si119–Si1": 2.52}, "bonded_neighbours_Å": {"Si1": "C15 1.88, C13 1.89, C23 1.91, Si119 2.52", "Si5": "C15 1.88, C18 1.89, C19 1.91, Si119 2.52", "Si119": "Cl120 2.07, Cl121 2.07, Si1 2.52, Si5 2.52"}, "loewdin_charges_e": {"Si1": 0.8, "Si5": 0.8, "Si119": 0.59, "mean of all atoms": 0.04}, "gap_eV": {"r²SCAN+rVV10": 2.99, "HSE06-D3(BJ)": 3.61}, "dipole_e_Å": -1.18}]}, "structures": {"about": "Positions in Å of the reacting groups and the atoms that hold them, with the vacuum along +z. The slab is periodic in its plane, so two bonded atoms may be printed a cell apart. The minima and saddles are r²SCAN+rVV10's.", "the path's start": "Si1 1.79 -0.01 15.25; Si5 1.79 3.08 15.26; C13 3.56 0.00 14.65; C15 0.90 1.54 14.67; C18 3.57 3.08 14.65; C19 0.89 4.62 14.64; C23 0.89 -1.54 14.64; Si119 2.18 1.53 18.71; Cl120 0.79 1.52 20.26; Cl121 3.95 1.53 19.82", "the path's end": "Si1 1.78 0.08 15.30; Si5 1.78 3.00 15.29; C13 3.55 0.01 14.64; C15 0.86 1.54 14.56; C18 3.55 3.07 14.64; C19 0.90 4.59 14.70; C23 0.90 -1.51 14.70; Si119 1.84 1.54 17.35; Cl120 0.27 1.54 18.69; Cl121 3.37 1.54 18.75"}, "notes_on_the_results": {"doubts": ["The total spin changes between the reactants apart and the path's start. The crossing between the spin states wasn't calculated, and may lie higher or slow the step.", "The program warned of the electronic state or energy of the surface before the step (changed order).", "The program warned of the electronic state or energy of the path's start (changed order)."]}, "run_times": ["relaxations with the learned potential PET-MAD and D3(BJ) (118 atoms): 30 s on 8 vCPUs (Intel Xeon).", "r²SCAN+rVV10 relaxation in our DFT code, with the learned potential PET-MAD choosing the steps, 5 runs (118 atoms): 122 to 403 s each on 16 vCPUs (AMD EPYC, Intel Xeon).", "r²SCAN+rVV10 single point in our DFT code, with a search for lower electronic states, 7 runs (118 to 121 atoms): 84 to 338 s each on 16 vCPUs (AMD EPYC).", "search for the step's paths with the learned potential PET-MAD and D3(BJ) (121 atoms): 842 s on 16 vCPUs (Intel Xeon).", "r²SCAN+rVV10 relaxation of a molecule in our DFT code, with the learned potential PET-MAD choosing the steps (3 atoms): 15 s on 8 vCPUs (AMD EPYC).", "r²SCAN+rVV10 single point of a molecule in our DFT code, with a search for lower electronic states (3 atoms): 24 s on 8 vCPUs (AMD EPYC).", "r²SCAN+rVV10 search for saddles and their ends in our DFT code, with the learned potential PET-MAD choosing the steps (121 atoms): 343 s on 16 vCPUs (AMD EPYC).", "rev-vdW-DF2 single point of a molecule in our DFT code, with a search for lower electronic states (3 atoms): 11 s on 8 vCPUs (AMD EPYC).", "RPBE single point of a molecule in our DFT code, with a search for lower electronic states (3 atoms): 6 s on 8 vCPUs (AMD EPYC).", "HSE06-D3(BJ) single point of a molecule in our DFT code, with a search for lower electronic states (3 atoms): 16 s on 8 vCPUs (AMD EPYC).", "ωB97M-V single point of a molecule in our DFT code, with a search for lower electronic states (3 atoms): 31 s on 8 vCPUs (AMD EPYC).", "rev-vdW-DF2 single point in our DFT code, with a search for lower electronic states, 2 runs (118 to 121 atoms): 90 to 136 s each on 16 vCPUs (AMD EPYC, Intel Xeon).", "RPBE single point in our DFT code, with a search for lower electronic states, 2 runs (118 to 121 atoms): 51 to 86 s each on 16 vCPUs (AMD EPYC).", "HSE06-D3(BJ) single point in our DFT code, with a search for lower electronic states (118 atoms): 232 s on 16 vCPUs (AMD EPYC).", "ωB97M-V single point in our DFT code, with a search for lower electronic states (118 atoms): 1,296 s on 16 vCPUs (AMD EPYC).", "HSE06-D3(BJ) single point in our DFT code, with a search for lower electronic states (121 atoms): 17 s on one H100.", "ωB97M-V single point in our DFT code, with a search for lower electronic states (121 atoms): 47 s on one H100.", "r²SCAN+rVV10 force constants by finite differences in our DFT code, 2 runs (118 to 121 atoms): 1,141 to 1,525 s each on 16 vCPUs (AMD EPYC, Intel Xeon 6975P-C).", "r²SCAN+rVV10 force constants by finite differences in our DFT code (3 atoms): 42 s on 8 vCPUs (AMD EPYC)."]}